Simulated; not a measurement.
{"material": "amorphous As₃₉Se₆₁", "family": "infrared chalcogenide glasses", "design": {"base": "Se", "second": "As", "second_percent": 39, "third": null, "third_percent": 0, "fourth": null, "fourth_percent": 0}, "nominal_atomic_percent": {"As": 39.0, "Se": 61.0}, "method": "One cell of this glass, which learned potentials quenched from the melt and DFT then relaxed. One cell's values scatter about the glass's. The melts were cooled under a load, which was chosen to bring six trial glasses near their measured densities. So fast a quench leaves more disorder than a real glass has, and the composition may really crystallise or unmix. VASP then calculated the cells in r²SCAN+rVV10 at one k-point, without spin. A cell counts as relaxed if no force is over 0.15 eV/Å. A learned potential proposes how the ions follow a strain or a field, and directions in which it slides are pinned. That can leave one cell's modulus a fifth too high. The moduli are Voigt's averages, an upper bound. Neighbours are counted within 0.4 Å of the sum of their covalent radii but not across four-membered rings, and their means are over the atoms. The mean bond length averages each kind of bond's median. The formation energy is from the elements' crystals and molecules, whose runs had their own cutoff and k-meshes, with no correction. The electrons' responses are plain r²SCAN's. The spectrum is of independent electrons on a finer mesh, with the empty bands raised by HSE06's shift. Tauc's line is fitted where α is 100,000 to 400,000 per cm. The index is at 1550 nm, from that spectrum alone. The index leaves out the defects' absorption, below the Tauc gap or under 0.25 eV in r²SCAN. A nearly gapless cell's index can be a fifth from the others'.", "check_against_measurements": {"summary": "Against measurements on chalcogenide films and glasses, this method's mean error, and its root-mean-square error in a change, were: density 3% low and 4% (32 cases, and 1 with no value); Young's modulus 14% low and 20% (32 cases); index 7% high and 11% (18 cases); dielectric constant κ 4% high and 24% (8 cases, and 2 with no value); Tauc gap 22% low and 29% (27 cases). Over amorphous materials of all sorts, they were 1% high and 2% for 50 bond lengths, and 1% high and 13% for 53 coordination numbers. Between like materials the Tauc gap did no better than predicting no change. There were too few cases to judge dielectric constant κ. No formation energy or thermal conductivity was compared.", "properties": {"density": {"bar": "met", "least_change_taken_as_resolved": "10%"}, "Young's modulus": {"bar": "missed, with an error in a change of 20%, against a bar of 13% and 44% for predicting no change", "least_change_taken_as_resolved": "22%"}, "refractive index": {"bar": "missed, with an error in a change of 11%, against a bar of 3.5% and 22% for predicting no change", "least_change_taken_as_resolved": "13%"}, "mean bond length": {"bar": "missed, with an error in a change of 2.7% among films, against a bar of 2% and 22% for predicting no change", "least_change_taken_as_resolved": "4%"}, "mean coordination number": {"bar": "missed, with an error in a change of 13% (15% among films), against a bar of 10% and 69% for predicting no change", "least_change_taken_as_resolved": "17%"}}, "failed": {"Tauc gap, between like materials": "an error in a change of 29%, against a bar of 9% and 24% for predicting no change"}}, "atoms_in_the_cell": {"As": 40, "Se": 62}, "density_g_per_cm3": 4.271, "youngs_modulus_gpa": 10.788, "mean_coordination": 2.392, "mean_bond_length_angstrom": 2.424, "formation_energy_ev_per_atom": -0.029, "bulk_modulus_gpa": 10.749, "shear_modulus_gpa": 4.047, "failures": [], "structure_from_the_learned_potential": {"cubic_cell_side_angstrom": 14.513, "positions_angstrom": {"As": [[8.311, 13.14, 0.036], [9.489, 0.682, 5.693], [2.733, 3.846, 12.217], [4.953, 7.05, 7.203], [1.829, 12.578, 9.6], [1.804, 13.483, 5.987], [2.21, 5.226, 4.006], [11.65, 3.498, 5.901], [7.372, 14.184, 12.517], [8.332, 5.163, 0.897], [11.033, 8.031, 9.76], [7.291, 3.176, 6.43], [5.684, 0.823, 1.289], [13.428, 11.984, 7.488], [13.306, 11.115, 10.906], [10.35, 12.017, 6.738], [9.158, 4.978, 10.445], [14.24, 4.106, 13.58], [0.354, 2.907, 6.761], [6.177, 7.846, 13.571], [5.835, 5.253, 11.029], [1.388, 6.854, 6.984], [5.045, 3.522, 4.039], [3.368, 9.606, 8.47], [5.098, 14.459, 7.154], [12.611, 5.862, 7.789], [10.996, 4.198, 13.266], [12.42, 9.683, 3.564], [13.435, 10.763, 14.472], [2.274, 1.326, 9.386], [6.291, 11.423, 8.298], [3.091, 7.688, 14.299], [0.233, 3.372, 1.386], [14.129, 13.061, 2.93], [7.311, 10.781, 5.251], [0.431, 14.51, 14.488], [7.611, 10.179, 11.069], [9.593, 7.723, 2.527], [10.179, 13.184, 10.702], [7.491, 10.282, 1.501]], "Se": [[9.689, 7.067, 0.165], [2.345, 5.937, 11.073], [9.525, 11.47, 4.547], [7.966, 0.253, 1.757], [5.087, 8.156, 9.355], [12.581, 5.747, 14.207], [1.283, 7.024, 12.836], [11.076, 1.809, 4.286], [5.59, 3.219, 1.689], [1.11, 2.357, 11.201], [7.254, 13.629, 7.858], [0.07, 8.817, 0.775], [6.331, 11.712, 14.466], [0.977, 4.796, 8.246], [10.389, 6.88, 7.729], [1.347, 8.378, 8.874], [12.366, 13.199, 11.733], [7.699, 4.226, 12.228], [4.279, 9.16, 12.81], [8.802, 5.566, 3.254], [5.786, 11.713, 10.669], [4.554, 5.884, 3.83], [1.002, 11.683, 11.71], [7.193, 5.104, 8.981], [6.267, 11.446, 3.221], [12.718, 2.319, 7.721], [0.438, 0.234, 4.477], [9.368, 7.2, 11.296], [0.27, 9.503, 3.0], [5.36, 2.273, 7.576], [1.421, 12.765, 1.342], [11.881, 10.163, 7.215], [11.83, 7.358, 3.327], [5.115, 14.317, 4.728], [12.689, 9.476, 12.568], [13.682, 7.453, 6.325], [7.183, 8.445, 4.624], [6.138, 8.289, 1.429], [11.574, 10.701, 1.523], [13.834, 3.897, 4.831], [12.923, 6.543, 10.083], [9.862, 3.295, 0.646], [2.725, 2.893, 4.311], [3.495, 14.047, 10.531], [3.5, 12.511, 4.618], [4.762, 5.913, 14.033], [9.245, 2.219, 7.569], [13.055, 0.171, 1.48], [0.789, 11.279, 6.12], [0.313, 14.425, 9.082], [8.377, 10.315, 8.77], [4.038, 9.055, 6.201], [1.67, 5.302, 1.633], [7.308, 7.195, 6.582], [12.2, 13.384, 5.95], [7.491, 1.593, 4.635], [9.498, 0.699, 11.87], [4.501, 3.272, 10.677], [12.595, 2.397, 13.064], [1.913, 1.786, 0.705], [9.395, 11.393, 12.144], [5.933, 1.355, 13.442]]}}, "structure_relaxed_by_dft": {"cubic_cell_side_angstrom": 14.532, "positions_angstrom": {"As": [[8.39, 13.172, 14.488], [9.435, 0.709, 5.588], [2.895, 3.806, 12.301], [5.098, 7.023, 7.278], [1.728, 12.513, 9.612], [1.678, 13.471, 5.956], [2.199, 5.304, 3.952], [11.595, 3.539, 5.868], [7.445, 14.259, 12.442], [8.395, 5.107, 0.876], [11.151, 8.048, 9.842], [7.284, 3.271, 6.383], [5.854, 0.834, 1.23], [13.46, 11.987, 7.593], [13.358, 10.956, 10.894], [10.252, 12.012, 6.788], [9.289, 5.025, 10.36], [14.354, 4.123, 13.493], [0.292, 2.949, 6.734], [6.219, 7.928, 13.561], [6.007, 5.165, 11.079], [1.414, 6.901, 7.135], [5.088, 3.617, 3.998], [3.476, 9.574, 8.654], [4.986, 0.056, 7.085], [12.656, 5.878, 7.798], [11.028, 4.081, 13.279], [12.469, 9.636, 3.591], [13.377, 10.666, 14.464], [2.316, 1.263, 9.449], [6.166, 11.613, 8.397], [3.114, 7.689, 14.304], [0.166, 3.465, 1.332], [13.84, 13.172, 2.995], [7.327, 10.837, 5.271], [0.156, 0.039, 0.017], [7.575, 10.068, 11.028], [9.635, 7.744, 2.533], [10.222, 13.017, 10.7], [7.5, 10.385, 1.526]], "Se": [[9.696, 7.083, 0.188], [2.46, 5.864, 11.124], [9.583, 11.334, 4.569], [8.143, 0.282, 1.681], [5.203, 8.078, 9.47], [12.639, 5.765, 13.944], [1.327, 6.996, 12.807], [11.165, 1.77, 4.291], [5.631, 3.23, 1.652], [1.288, 2.232, 11.351], [7.117, 13.789, 7.895], [0.035, 8.766, 0.776], [6.381, 11.81, 14.478], [0.822, 4.806, 8.322], [10.433, 6.956, 7.815], [1.416, 8.399, 9.052], [12.386, 13.025, 11.755], [7.933, 4.129, 12.18], [4.278, 9.157, 12.764], [8.637, 5.649, 3.244], [5.792, 11.681, 10.789], [4.541, 5.955, 3.755], [0.986, 11.61, 11.748], [7.28, 5.118, 8.955], [6.282, 11.545, 3.249], [12.673, 2.422, 7.734], [0.392, 0.273, 4.432], [9.434, 7.211, 11.318], [0.294, 9.512, 2.974], [5.316, 2.375, 7.483], [1.015, 12.695, 1.354], [11.826, 10.248, 7.375], [11.853, 7.304, 3.367], [4.928, 14.429, 4.65], [12.767, 9.29, 12.524], [13.783, 7.578, 6.425], [6.997, 8.555, 4.582], [6.099, 8.428, 1.388], [11.538, 10.594, 1.563], [13.812, 3.996, 4.839], [12.979, 6.44, 10.114], [10.093, 3.379, 0.823], [2.779, 2.984, 4.35], [3.516, 13.892, 10.438], [3.501, 12.526, 4.694], [4.843, 5.969, 14.072], [9.244, 2.241, 7.48], [12.84, 0.333, 1.553], [0.614, 11.291, 5.978], [0.304, 14.459, 9.17], [8.246, 10.42, 8.732], [4.086, 9.02, 6.356], [1.781, 5.243, 1.561], [7.382, 7.284, 6.483], [12.088, 13.503, 6.282], [7.499, 1.74, 4.537], [9.652, 0.602, 11.803], [4.625, 3.241, 10.703], [12.714, 2.356, 13.05], [1.742, 1.713, 0.781], [9.399, 11.227, 12.134], [6.121, 1.463, 13.415]]}}, "run_times": ["melt and quench on a learned NEP in LAMMPS, and an anneal on PET-MAD-S 1.6, 6 runs (98 to 102 atoms): 662 to 705 s each on 4 vCPUs (Intel Xeon).", "r²SCAN+rVV10 relaxation in VASP, 6 runs (98 to 102 atoms): 417 to 1,875 s each on 16 vCPUs (AMD EPYC, Intel Xeon).", "r²SCAN response to a field in VASP, with no result: 59 s on 16 vCPUs (Intel Xeon).", "r²SCAN+rVV10 elastic constants in VASP, 6 runs (98 to 102 atoms): 742 to 1,023 s each on 16 vCPUs (AMD EPYC, Intel Xeon).", "HSE06 levels in VASP, 4 runs (98 to 102 atoms): 160 to 285 s each on 16 vCPUs (AMD EPYC, Intel Xeon).", "r²SCAN optical spectrum in VASP, 4 runs (98 to 102 atoms): 398 to 866 s each on 16 vCPUs (AMD EPYC, Intel Xeon).", "r²SCAN response to a field in VASP, 3 runs (98 to 102 atoms): 1,648 to 1,952 s each on 16 vCPUs (AMD EPYC, Intel Xeon).", "r²SCAN+rVV10 force constants in VASP, 3 runs (98 to 102 atoms): 415 to 756 s each on 16 vCPUs (AMD EPYC, Intel Xeon)."]}